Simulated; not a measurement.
{"conductor": "Cu (fcc)", "boundary": "Σ9 (111)/(-1-15)[1-10] asymmetric tilt boundary", "disorientation_deg": 38.9, "guest": "N", "series": ["The resistance that guests add to the Σ9 (111)/(-1-15)[1-10] asymmetric tilt boundary of Cu (fcc)", "The resistance that N adds to conductors' grain boundaries"], "method": "Landauer transmission at zero bias between two semi-infinite perfect crystals, from plane-wave PAW DFT in our DFT code, in r²SCAN, PBEsol and LAK (the meta-GGA of Lebeda, Aschebrock and Kümmel), all on one structure. The junction's potential comes from a slab of 159 atoms, with about 15 Å or more of each crystal, k-points that span 38 Å or more, a Gaussian smearing of 0.1 eV and no search for lower electronic states. Each crystal's potential comes from a bulk run of its own. The plane waves fade out smoothly around 510 eV in r²SCAN, 480 eV in PBEsol and 570 eV in LAK. The conductance per area, G, is averaged over the electrons' energies at 300 K, with the atoms at rest, and is summed over 698 inequivalent k-points in r²SCAN, which the program refined. With G₁ and G₂ the perfect crystals' ballistic conductances, the specific resistance is 1/G − (1/G₁ + 1/G₂)/2, a formula that takes the arriving electrons' directions to be randomised. 1 fΩ m² is 10⁻¹⁵ Ω m². Those sizes and methods are of the cell with 3.01 guests per nm². The clean boundary has the same cutoffs, in its own repeat.", "structure_found_by": "The clean boundary is flat, ordered and at 0 K. 11,649 trials on interatomic potentials, ranked by the learned potential PET-MAD, proposed its forms. r²SCAN relaxed the best in a periodic bicrystal, whose boundaries are about 13 Å apart, and this is the lowest that ended soundly, or the simplest that ties with it. It was then set between two perfect crystals at r²SCAN's lattice, which were held at the offset of that bicrystal's grains, and r²SCAN relaxed the 25 Å between them again, in a slab with about 7 Å or more of each. At 1.0 guests per nm², a learned potential proposed the guest's sites, r²SCAN relaxed 8 of them, and the lowest sound one was taken. Each denser cell starts from that site in a smaller repeat, with no new search, so it needn't be the lowest form at its coverage, and whether it would form wasn't calculated. Every cell was relaxed as a bicrystal with guests at one of its two boundaries, whose grains could part and slide, and then between perfect crystals as the clean one was. The guests are an ordered array, and not a random one. The dilute guest had no moment over 0.1 μB, so no cell has spin.", "tests": "On 15 ordered grain boundaries in 11 conductors, 25 Å of each crystal in the slab changed the resistance by at most 0.5%. Relaxing a region about 10 Å thicker around each of those boundaries changed its resistance by at most 2%. As a second code, SIESTA with TBtrans repeated 200 of our smaller ordered boundaries in PBEsol, on the same structures and by the same formula. Of those, 95 had a guest, and 183 were drawn at random. It gave no result on 2 more. Our DFT code's whole resistance differed from SIESTA's by a median 1.3%, and by at most 20%. In seven null tests, in which the guest was the host's own atom in a shaken supercell, the resistance came within 1.5% of the clean boundary's, and our margin for a real change is twice that. Without the refined run, what the guests add in the main method moved by a median 0.2% of the clean boundary's resistance, and by at most 3%, in 51 cells of 19 cases. A null test at copper's coherent twin was then 3.6% off, so without that run the margin is 7% at a boundary that reflects under a tenth.", "lab_check": "We found no usable measurement of what a known amount of an impurity adds to a boundary's resistance. On elemental metals' clean boundaries this method missed its lab check, as in earlier studies, since real polycrystals resisted up to several times as much.", "doubts": ["Some of these results are doubtful; see the notes after them."], "the_dilute_site": {"about": "In r²SCAN, PBEsol and RPBE, on r²SCAN's structures, scaled to each method's lattice, at a fixed length and at 0 K. A negative energy favours the boundary over the guest's lowest site in the bulk. In 20 tests, twice the area moved such an energy by about 0.04 eV on average (3 to 6% of the mean size), and by 0.2 eV at most. The lab check above isn't of these energies.", "sort": "an added atom", "distance_from_the_boundary's_plane_A": 0.22, "segregation_energy_eV": {"r²SCAN": -0.51, "PBEsol": -0.5, "RPBE": -0.39}}, "by_coverage": [{"guests_per_nm2": 1.0, "no_result": "In the relaxation a grain distorted to its middle."}, {"guests_per_nm2": 3.01, "guests'_spacing_along_their_rows_and_between_those_A": [2.5, 13.1], "doubts": ["Some of these results are doubtful; see the notes after them."], "results": {"r²SCAN": {"specific_resistance_fOhm_m2": 0.385, "conductance_per_fOhm_m2": 0.7837, "perfect_crystal's_ballistic_conductance_per_fOhm_m2": {"lower grain": 1.11, "upper grain": 1.13}, "percent_of_channels_reflected": {"lower grain": 29.7, "upper grain": 30.6}, "percent_that_must_reflect_for_want_of_a_channel_at_the_same_wavevector_of_this_cell": {"lower grain": 4.0, "upper grain": 6.0}, "program's_estimate_of_the_k_sum's_error_in_the_conductance_percent": 0.3}, "PBEsol": {"specific_resistance_fOhm_m2": 0.381, "conductance_per_fOhm_m2": 0.7865, "perfect_crystal's_ballistic_conductance_per_fOhm_m2": {"lower grain": 1.11, "upper grain": 1.13}, "percent_of_channels_reflected": {"lower grain": 29.4, "upper grain": 30.5}, "percent_that_must_reflect_for_want_of_a_channel_at_the_same_wavevector_of_this_cell": {"lower grain": 4.0, "upper grain": 6.0}, "program's_estimate_of_the_k_sum's_error_in_the_conductance_percent": 0.3}, "LAK": {"specific_resistance_fOhm_m2": 0.391, "conductance_per_fOhm_m2": 0.7795, "perfect_crystal's_ballistic_conductance_per_fOhm_m2": {"lower grain": 1.11, "upper grain": 1.13}, "percent_of_channels_reflected": {"lower grain": 30.1, "upper grain": 30.8}, "percent_that_must_reflect_for_want_of_a_channel_at_the_same_wavevector_of_this_cell": {"lower grain": 4.0, "upper grain": 6.0}, "program's_estimate_of_the_k_sum's_error_in_the_conductance_percent": 0.3}}, "clean_boundary's_specific_resistance_fOhm_m2": {"r²SCAN": 0.143, "PBEsol": 0.144, "LAK": 0.146}, "added_resistance_fOhm_m2": {"r²SCAN": 0.242, "PBEsol": 0.237, "LAK": 0.245}, "added_as_percent_of_the_clean": {"r²SCAN": 170, "PBEsol": 165, "LAK": 168}, "agreement": "All 3 methods with a value have it raise the resistance, by 165% to 170%.", "in_r²SCAN": {"guest's_neighbours_within_1.25_times_its_shortest_bonds_A": {"Cu": [1.93, 1.95, 2.01, 2.01, 2.08, 2.08]}, "widening_over_the_clean_boundary_A": 0.18, "grains'_slide_from_the_start_A": 0.04, "largest_change_in_a_distance_under_3.5_A_from_the_start_A": 0.32, "guest's_Bader_charge_e": -1.11}, "notes_on_the_results": {"doubts": ["In r²SCAN and PBEsol and LAK this cell or the clean one lacks the second, refined self-consistent run, so their difference is less sure."]}}], "the_boundary": {"about": "In r²SCAN, for the clean boundary in the periodic bicrystal. A bond joins atoms within 3.05 Å. An atom is disturbed if its neighbours lie, as a root mean square, over a tenth of the shortest bond from their places in either grain. The grains are distorted even in their middles, so the bicrystal's two boundaries interact. ", "lattice_constants_A": [3.576, 3.576, 3.576], "energy_J_m2": 0.731, "excess_volume_A3_per_A2": 0.14, "repeat's_area_A2": 33.2, "the_boundary's_plane_is": "no mirror or glide plane", "disturbed_atoms_per_nm2": 48.2, "net_bonds_missing_per_nm2": 6.0, "shortest_distances_A": {"bicrystal": {"Cu–Cu": 2.4}, "bulk": {"Cu–Cu": 2.53}}}, "structure_at_3.01_guests_per_nm2": {"guest's_place_among_the_atoms_between_counted_from_0": 36, "repeat_in_the_plane_A": [[2.5284, 0.0, 0.0], [0.0, 13.1378, 0.0]], "lower_crystal": {"fills_the_heights_below_A": -0.344, "vectors_A": [[-2.5284, 0.0, 0.0], [1.2642, -2.1896, 0.0], [1.2642, -0.7299, 2.0644]], "atoms_A": [["Cu", 1.9, 4.754, 4.817]]}, "atoms_between_A": [["Cu", 1.9, 6.208, 0.689], ["Cu", 0.636, 4.02, 0.689], ["Cu", 1.9, 1.835, 0.684], ["Cu", 0.636, 12.782, 0.68], ["Cu", 1.9, 10.591, 0.682], ["Cu", 0.636, 8.399, 0.684], ["Cu", 0.636, 5.479, 2.76], ["Cu", 1.9, 3.296, 2.76], ["Cu", 0.636, 1.112, 2.743], ["Cu", 1.9, 12.059, 2.739], ["Cu", 0.636, 9.865, 2.742], ["Cu", 1.9, 7.672, 2.747], ["Cu", 1.9, 4.747, 4.838], ["Cu", 0.636, 2.567, 4.829], ["Cu", 1.9, 0.386, 4.797], ["Cu", 0.636, 11.327, 4.796], ["Cu", 1.9, 9.13, 4.8], ["Cu", 0.636, 6.937, 4.81], ["Cu", 1.9, 10.583, 6.848], ["Cu", 0.636, 12.798, 6.84], ["Cu", 0.636, 8.396, 6.86], ["Cu", 1.9, 1.84, 6.896], ["Cu", 1.9, 6.211, 6.885], ["Cu", 0.636, 4.018, 6.921], ["Cu", 1.9, 12.051, 8.846], ["Cu", 0.636, 9.837, 8.925], ["Cu", 1.9, 7.691, 8.925], ["Cu", 0.636, 1.11, 8.958], ["Cu", 0.636, 5.495, 8.96], ["Cu", 1.9, 3.272, 9.01], ["Cu", 0.635, 11.33, 10.852], ["Cu", 1.9, 0.312, 10.964], ["Cu", 0.636, 7.095, 10.972], ["Cu", 1.9, 4.779, 11.0], ["Cu", 1.9, 9.254, 11.119], ["Cu", 0.636, 2.414, 11.188], ["N", 0.635, 3.911, 12.399], ["Cu", 1.899, 11.831, 12.859], ["Cu", 0.635, 5.771, 12.972], ["Cu", 1.9, 7.897, 13.139], ["Cu", 1.899, 1.164, 13.272], ["Cu", 0.635, 9.986, 13.895], ["Cu", 1.9, 3.642, 13.932], ["Cu", 0.635, 12.669, 14.772], ["Cu", 1.899, 6.135, 14.996], ["Cu", 0.635, 1.942, 15.377], ["Cu", 1.899, 8.513, 15.516], ["Cu", 1.899, 10.919, 16.024], ["Cu", 0.635, 4.318, 16.109], ["Cu", 1.899, 0.241, 16.805], ["Cu", 0.635, 6.834, 16.961], ["Cu", 1.899, 2.645, 17.493], ["Cu", 0.635, 9.271, 17.541], ["Cu", 0.635, 11.668, 18.148], ["Cu", 1.899, 5.075, 18.194], ["Cu", 0.635, 0.956, 18.872], ["Cu", 1.899, 7.565, 18.955], ["Cu", 0.635, 3.386, 19.567], ["Cu", 1.899, 9.993, 19.595], ["Cu", 0.635, 5.827, 20.26], ["Cu", 1.899, 12.403, 20.245], ["Cu", 0.635, 8.283, 20.983], ["Cu", 1.899, 1.693, 20.942], ["Cu", 0.635, 10.715, 21.651], ["Cu", 1.899, 4.127, 21.631], ["Cu", 0.635, 0.0, 22.323], ["Cu", 1.899, 6.565, 22.327], ["Cu", 0.635, 2.429, 23.01], ["Cu", 1.899, 9.007, 23.028], ["Cu", 0.635, 4.864, 23.697], ["Cu", 1.899, 11.441, 23.707], ["Cu", 0.635, 7.298, 24.392], ["Cu", 1.899, 0.733, 24.392]], "upper_crystal": {"fills_the_heights_above_A": 24.734, "vectors_A": [[2.5284, 0.0, 0.0], [1.2642, 6.5689, 0.0], [0.0, 2.4329, 0.6881]], "atoms_A": [["Cu", 0.635, 14.113, 18.885]]}}, "notes_on_the_results": {"doubts": ["A lower candidate was set aside, since its grains had distorted to their middles or its relaxation hadn't ended."]}, "run_times": ["r²SCAN relaxation between two leads, in our DFT code (110 atoms): 19 s on one H200.", "r²SCAN relaxation of a bicrystal and its third vector, in our DFT code, 2 runs (216 to 217 atoms): 83 to 2,014 s each on 32 vCPUs (Intel Xeon).", "r²SCAN relaxation of a bicrystal and its third vector, in our DFT code, 2 runs (72 to 73 atoms): 59 to 246 s each on 16 vCPUs (AMD EPYC 9755, Intel Xeon).", "r²SCAN relaxation between two leads, in our DFT code (111 atoms): 260 s on 32 vCPUs (AMD EPYC).", "r²SCAN transmission in our DFT code (159 atoms): 4,182 s on 32 vCPUs (Intel Xeon).", "PBEsol transmission in our DFT code, 2 runs (158 to 159 atoms): 1,849 to 3,582 s each on 32 vCPUs (AMD EPYC, Intel Xeon).", "LAK transmission in our DFT code (159 atoms): 2,141 s on 32 vCPUs (AMD EPYC).", "r²SCAN transmission in our DFT code (158 atoms): 130 s on one H100.", "LAK transmission in our DFT code (158 atoms): 155 s on one H100."]}